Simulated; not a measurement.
{"layers_of": "H", "formula": "H", "series": "Only the coverage changes.", "face": "C49-TiSi₂(021)", "about": "Part of a network of reactions for the thermal atomic layer deposition of TiSi2 on itself. The slab was cut from the crystal at rev-vdW-DF2's lattice (a = 3.537, b = 13.585, c = 3.572 Å), and is 8.6 Å thick, with its lowest 56% of atoms held and Si outermost. In rev-vdW-DF2 it had the lowest surface energy, by only 0.1%, of 34 endings of 9 low-index faces that aren't polar, each in its smallest cell, at chemical potentials midway between those of the film's equilibria with its two neighbouring solids. In rev-vdW-DF2's tests of this slab with Cl, CO and an adatom, a finer k-mesh than the energies' moved an energy of adsorption by up to 0.010 eV (0.7%), a wider cell (where the site was the same) by 0.01 eV (0.8%), and more held layers by 0.04 eV (3.3%), where the percentages are of those energies' mean size. By rev-vdW-DF2's static energies this ending would take up more Si even at the film's Si-poor limit, so a lone fragment here binds to a face that would probably be partly covered. The solid TiSi2 of a cycle's reactions is the usual form, against which this one's static energy is -0.015 eV an atom in rev-vdW-DF2. The film is taken to be this form of the crystal, though it may grow in another, or be amorphous.", "method": "Plane-wave PAW DFT in our DFT code. rev-vdW-DF2 made the structures and vibrations, from starts that learned potentials proposed, and r²SCAN+rVV10, optB88-vdW and RPBE are single points on those structures. optB88-vdW is close kin to rev-vdW-DF2, so their agreement shows little. RPBE has no dispersion, so it binds large fragments too weakly, to the slab and to each other. A star marks what is adsorbed. Energies are electronic, with no zero-point energy unless they say so. PET-MAD ran with D3 dispersion. The slab is Ti30Si60, with its lowest 50 atoms held, in a cell of 1.36 nm² by 25 Å, with a dipole correction. Its k-mesh is 2×2 shifted for structures and 3×3 for energies, which are extrapolated from a Gaussian smearing of 0.2 eV. Each energy had a search for lower electronic states. rev-vdW-DF2's also tested for a magnet, and the other methods have spin only where it found one. Each layer is the lowest that was found with every copy whole and touching the slab, and with no atom of the slab over about 1.8 Å from its site. It has to repeat with the cell, so an order that doesn't fit is missed. Copies may not come within bonding distance, of about 1.25 single bonds, except by metal, Si or B atoms, or as bare P. Nothing here tests a layer against breaking up, or against a compound of the film.", "known_errors": ["Against 9 binding energies of H, O and small molecules on Ru, Rh and Ir, derived from measurements, the mean absolute error was 0.33 eV (29% of the mean size) in rev-vdW-DF2, 0.49 (43%) in r²SCAN+rVV10, 0.33 (29%) in optB88-vdW and 0.29 (25%) in RPBE. In rev-vdW-DF2, all of them were too strong. RPBE's error is mostly that of NH₃ and two alkanes, which it binds too weakly or not at all. In rev-vdW-DF2, 7 differences between them of over 0.2 eV (0.61 on average) were 25% off, and 100% had the right sign. So rev-vdW-DF2 missed our pass mark (0.2 eV and 25%, with differences under 50% off and 85% right in sign). Trends between faces are barely tested. No measured case had a halogen, a precursor or a large ligand, or was on Mo or a compound.", "Against the 7 densest layers seen in vacuum on Ru and Rh, the mean absolute error was 0.10 of a layer (17% of the mean size) in rev-vdW-DF2, 0.14 (23%) in r²SCAN+rVV10, 0.10 (17%) in optB88-vdW and 0.08 (14%) in RPBE. Ours end where one more molecule binds by under 30 kT, partly at assumed temperatures, and Cl's and Br's were 56% and 31% too dense in rev-vdW-DF2, though slow sticking may limit the measured ones. Against 2 measured falls of binding with coverage on Ru, the mean absolute error was 0.18 eV (41% of the mean size) in rev-vdW-DF2, 0.15 (34%) in r²SCAN+rVV10, 0.18 (40%) in optB88-vdW and 0.07 (16%) in RPBE. So rev-vdW-DF2 met our pass mark (20% in the layers, and 0.2 eV and 50% in the falls). No measured case was of a large ligand, or on Mo or a compound.", "For 42 random fragments and faces, a search twice as long from another seed differed by 0.010 eV a copy on average over 216 counts (4% of their mean change with coverage), and 0.24 at worst, where no atom of the slab had moved by over 0.8 Å. Where one had, it was 0.037 eV a copy on average over 69 counts (11% of their mean change with coverage), and 0.23 at worst.", "In 54 random cases with no spin in the narrower cells, VASP's r²SCAN+rVV10 gave the changes in a copy's mean energy with coverage within 0.011 eV of this program's on average (2.4% of their mean size), and 0.05 eV at worst."], "search": "At each count the learned potential PET-MAD began 64 to 112 relaxations, of ordered and random arrangements and of changes to the lowest. Another learned potential also ranked the lowest, with short anneals. DFT relaxed up to 4 of each count, and a lower one may exist.", "reaction": "½ H2(g) → H*", "how_to_read": "A further copy's energy is the mean for those added since the row before. Structures have z from the clean slab's highest atom. Only the last listed copy vibrates, with everything else still, and it needn't be a typical one.", "clean_face_in_rev-vdW-DF2": {"sides_Å": [[11.71, 0.0], [-1.65, 11.59]], "repeats_of_its_smallest_cell": 5, "work_function_eV": 4.95, "highest_atoms_Å": "Si 8.72 1.95 -2.32; Si 6.04 4.27 -2.32; Si 9.74 11.22 -2.32; Si 0.70 8.90 -2.32; Si 3.37 6.58 -2.32; Si 4.95 11.10 -1.83; Si 3.93 1.83 -1.83; Si 7.62 8.78 -1.83; Si 10.29 6.46 -1.83; Si 1.26 4.14 -1.83; Ti 3.24 9.13 -1.30; Ti 0.57 11.44 -1.30; Ti 5.91 6.81 -1.30; Ti 8.58 4.49 -1.31; Ti 11.25 2.17 -1.31; Ti 6.46 2.05 -1.03; Ti 3.79 4.37 -1.03; Ti 7.48 11.32 -1.03; Ti 10.16 9.00 -1.03; Ti 1.12 6.68 -1.03; Si 4.80 0.13 -0.28; Si 2.12 2.45 -0.28; Si 5.81 9.41 -0.28; Si 8.49 7.08 -0.28; Si -0.55 4.76 -0.28; Si 0.87 9.10 0.00; Si 9.91 11.42 0.00; Si 3.55 6.78 0.00; Si 6.22 4.46 0.00; Si 8.89 2.14 0.00"}, "layers": [{"copies": 1, "per_nm²": 0.7, "each_further_copy_eV": {"rev-vdW-DF2": -0.41, "r²SCAN+rVV10": -0.52, "optB88-vdW": -0.39, "RPBE": -0.28, "range": "0.24 eV, 60% of their mean size (0.13 eV without RPBE)", "signs": "agree"}, "in_rev-vdW-DF2": {"copies_by_their_bonds": {"H to 1 Si": 1}, "bonds_to_the_slab_Å": {"H–Si": "1.56"}, "mean_bader_charge_e": -0.62, "work_function_eV": 4.88, "largest_move_of_a_slab_atom_Å": 0.2, "the_last_copy's_wavenumbers_cm-1": "555 581 1722", "structure_Å": "H 2.83 3.26 0.57"}}, {"copies": 3, "per_nm²": 2.2, "each_further_copy_eV": {"rev-vdW-DF2": -0.38, "r²SCAN+rVV10": -0.48, "optB88-vdW": -0.36, "RPBE": -0.25, "range": "0.23 eV, 63% of their mean size (0.12 eV without RPBE)", "signs": "agree"}, "mean_of_all_copies_eV": {"rev-vdW-DF2": -0.39, "r²SCAN+rVV10": -0.49, "optB88-vdW": -0.37, "RPBE": -0.26}, "in_rev-vdW-DF2": {"copies_by_their_bonds": {"H to 1 Si": 3}, "bonds_to_the_slab_Å": {"H–Si": "1.56 to 1.57"}, "to_the_nearest_other_copy_Å": "3.54 to 7.07", "mean_bader_charge_e": -0.62, "work_function_eV": 4.73, "largest_move_of_a_slab_atom_Å": 0.21, "the_last_copy's_wavenumbers_cm-1": "554 580 1716", "structure_Å": "H 5.49 0.92 0.58; H 9.18 7.88 0.58; H 2.81 3.25 0.58"}}, {"copies": 5, "per_nm²": 3.7, "each_further_copy_eV": {"rev-vdW-DF2": -0.33, "r²SCAN+rVV10": -0.41, "optB88-vdW": -0.31, "RPBE": -0.19, "range": "0.22 eV, 71% of their mean size (0.10 eV without RPBE)", "signs": "agree"}, "mean_of_all_copies_eV": {"rev-vdW-DF2": -0.36, "r²SCAN+rVV10": -0.46, "optB88-vdW": -0.34, "RPBE": -0.23}, "in_rev-vdW-DF2": {"copies_by_their_bonds": {"H to 1 Si": 5}, "bonds_to_the_slab_Å": {"H–Si": "1.57"}, "to_the_nearest_other_copy_Å": "3.54", "mean_bader_charge_e": -0.63, "work_function_eV": 4.57, "largest_move_of_a_slab_atom_Å": 0.23, "the_last_copy's_wavenumbers_cm-1": "553 573 1713", "structure_Å": "H 9.17 7.87 0.57; H 5.48 0.91 0.57; H 0.13 5.55 0.57; H 6.50 10.19 0.57; H 2.80 3.23 0.57"}}, {"copies": 10, "per_nm²": 7.4, "each_further_copy_eV": {"rev-vdW-DF2": -0.11, "r²SCAN+rVV10": -0.16, "optB88-vdW": -0.1, "RPBE": 0.0, "range": "0.16 eV, of values near zero (0.06 eV without RPBE)", "signs": "too near zero to tell"}, "mean_of_all_copies_eV": {"rev-vdW-DF2": -0.24, "r²SCAN+rVV10": -0.31, "optB88-vdW": -0.22, "RPBE": -0.11}, "in_rev-vdW-DF2": {"copies_by_their_bonds": {"H to 1 Si and 1 Ti": 6, "H to 1 Si": 4}, "bonds_to_the_slab_Å": {"H–Si": "1.51 to 1.66", "H–Ti": "1.91 to 2.13"}, "to_the_nearest_other_copy_Å": "2.39 to 3.11", "mean_bader_charge_e": -0.61, "work_function_eV": 4.55, "largest_move_of_a_slab_atom_Å": 0.26, "the_last_copy_is_bonded": "H to 1 Si and 1 Ti", "the_last_copy's_wavenumbers_cm-1": "626 1130 1284", "structure_Å": "H 9.16 7.87 0.57; H 6.50 10.16 0.58; H 9.60 4.86 0.36; H 1.22 9.50 1.49; H 0.14 5.64 0.53; H 2.78 3.19 0.59; H 5.49 0.92 0.54; H -0.24 3.25 0.36; H 3.22 0.17 0.33; H 3.40 10.15 0.34"}}, {"copies": 15, "per_nm²": 11.1, "each_further_copy_eV": {"rev-vdW-DF2": -0.19, "r²SCAN+rVV10": -0.24, "optB88-vdW": -0.19, "RPBE": -0.11, "range": "0.13 eV, 71% of their mean size (0.05 eV without RPBE)", "signs": "agree"}, "mean_of_all_copies_eV": {"rev-vdW-DF2": -0.22, "r²SCAN+rVV10": -0.28, "optB88-vdW": -0.21, "RPBE": -0.11}, "in_rev-vdW-DF2": {"copies_by_their_bonds": {"H to 1 Si": 9, "H to 1 Si and 1 Ti": 5, "H to 1 Si and 2 Ti": 1}, "bonds_to_the_slab_Å": {"H–Si": "1.50 to 1.76", "H–Ti": "1.87 to 2.14"}, "to_the_nearest_other_copy_Å": "2.35 to 2.63", "mean_bader_charge_e": -0.62, "work_function_eV": 4.53, "largest_move_of_a_slab_atom_Å": 0.29, "the_last_copy_is_bonded": "H to 1 Si and 1 Ti", "the_last_copy's_wavenumbers_cm-1": "557 926 1231", "structure_Å": "H 5.44 0.90 0.58; H 5.23 3.42 0.14; H 0.05 0.10 1.66; H 3.80 7.03 1.66; H 9.09 7.84 0.60; H 0.08 5.47 0.61; H 2.67 5.64 0.13; H 8.94 10.36 0.14; H 6.51 10.12 0.57; H 2.79 3.22 0.53; H 8.83 5.44 0.33; H 7.98 1.05 0.14; H 9.12 2.40 1.69; H 6.44 4.75 1.67; H 4.19 9.53 0.34"}}, {"copies": 18, "per_nm²": 13.3, "each_further_copy_eV": {"rev-vdW-DF2": -0.16, "r²SCAN+rVV10": -0.22, "optB88-vdW": -0.16, "RPBE": -0.05, "range": "0.17 eV, 115% of their mean size (0.06 eV without RPBE)", "signs": "agree"}, "mean_of_all_copies_eV": {"rev-vdW-DF2": -0.21, "r²SCAN+rVV10": -0.27, "optB88-vdW": -0.2, "RPBE": -0.1}, "in_rev-vdW-DF2": {"copies_by_their_bonds": {"H to 1 Si": 10, "H to 1 Si and 1 Ti": 6, "H to 1 Si and 2 Ti": 2}, "bonds_to_the_slab_Å": {"H–Si": "1.51 to 1.72", "H–Ti": "1.88 to 2.15"}, "to_the_nearest_other_copy_Å": "2.35 to 2.63", "mean_bader_charge_e": -0.61, "work_function_eV": 4.53, "largest_move_of_a_slab_atom_Å": 0.3, "the_last_copy_is_bonded": "H to 1 Si", "the_last_copy's_wavenumbers_cm-1": "476 497 1983", "structure_Å": "H 3.16 0.10 0.33; H 3.37 10.10 0.33; H 3.77 7.03 1.69; H 8.98 10.33 0.14; H 2.61 5.69 0.13; H 9.18 7.83 0.56; H 5.46 0.89 0.54; H 0.09 5.49 0.59; H 2.73 3.19 0.58; H 6.41 10.09 0.63; H 8.72 5.46 0.34; H 6.86 7.09 0.33; H 7.93 1.09 0.15; H 6.42 4.71 1.66; H 5.26 3.33 0.14; H 9.11 2.41 1.70; H 11.78 0.10 1.68; H 1.20 9.44 1.52"}}, {"copies": 20, "per_nm²": 14.7, "each_further_copy_eV": {"rev-vdW-DF2": -0.09, "r²SCAN+rVV10": -0.14, "optB88-vdW": -0.09, "RPBE": 0.05, "range": "0.19 eV, of values near zero (0.05 eV without RPBE)", "signs": "differ, but only by RPBE's"}, "mean_of_all_copies_eV": {"rev-vdW-DF2": -0.2, "r²SCAN+rVV10": -0.26, "optB88-vdW": -0.19, "RPBE": -0.09}, "in_rev-vdW-DF2": {"copies_by_their_bonds": {"H to 1 Si": 9, "H to 1 Si and 1 Ti": 8, "H to 1 Si and 2 Ti": 3}, "bonds_to_the_slab_Å": {"H–Si": "1.50 to 1.72", "H–Ti": "1.84 to 2.15"}, "to_the_nearest_other_copy_Å": "2.08 to 2.70", "mean_bader_charge_e": -0.61, "work_function_eV": 4.5, "largest_move_of_a_slab_atom_Å": 0.33, "the_last_copy_is_bonded": "H to 1 Si", "the_last_copy's_wavenumbers_cm-1": "498 638 2001", "structure_Å": "H 3.18 0.10 0.34; H 9.18 2.40 1.67; H 2.23 2.70 1.05; H 1.13 9.33 1.64; H 8.00 1.09 0.13; H 9.12 7.80 0.56; H -0.10 7.99 0.13; H 6.36 10.04 0.69; H 5.52 0.85 0.53; H 0.03 5.39 0.67; H 3.38 10.09 0.32; H 6.82 7.04 0.31; H 4.46 4.12 0.56; H 6.20 2.82 0.60; H 8.62 5.40 0.32; H 2.62 5.74 0.11; H 6.45 4.87 1.56; H 3.78 7.07 1.65; H 9.02 10.37 0.14; H 11.81 0.13 1.68"}}, {"copies": 25, "per_nm²": 18.4, "each_further_copy_eV": {"rev-vdW-DF2": -0.01, "r²SCAN+rVV10": -0.04, "optB88-vdW": 0.0, "RPBE": 0.14, "range": "0.18 eV, of values near zero (0.04 eV without RPBE)", "signs": "differ, but only by RPBE's"}, "mean_of_all_copies_eV": {"rev-vdW-DF2": -0.16, "r²SCAN+rVV10": -0.22, "optB88-vdW": -0.15, "RPBE": -0.04}, "in_rev-vdW-DF2": {"copies_by_their_bonds": {"H to 1 Si and 1 Ti": 17, "H to 1 Si": 8}, "bonds_to_the_slab_Å": {"H–Si": "1.50 to 1.76", "H–Ti": "1.79 to 2.12"}, "to_the_nearest_other_copy_Å": "1.77 to 2.90", "mean_bader_charge_e": -0.6, "work_function_eV": 4.42, "largest_move_of_a_slab_atom_Å": 0.63, "the_last_copy_is_bonded": "H to 1 Si and 1 Ti", "the_last_copy's_wavenumbers_cm-1": "562 1195 1483", "structure_Å": "H 8.93 4.42 0.40; H 6.59 4.68 1.61; H 5.32 3.41 0.11; H 8.22 6.81 1.28; H 8.65 2.66 1.81; H 5.97 7.77 0.30; H 7.93 1.18 0.10; H 9.52 8.05 0.30; H 3.52 5.06 0.60; H -0.48 4.93 1.10; H 3.82 7.16 1.50; H 5.16 0.62 0.88; H 2.90 3.14 0.50; H 0.59 2.46 0.32; H -0.05 8.24 0.16; H 6.47 10.18 0.49; H 9.85 9.77 0.54; H 8.28 11.30 0.59; H 4.22 9.39 0.29; H 1.80 6.43 0.53; H 0.22 0.19 1.55; H 2.22 8.66 0.20; H 0.92 9.66 1.78; H 2.30 0.79 0.28; H 10.26 2.00 0.36"}}, {"copies": 30, "per_nm²": 22.1, "mean_of_all_copies_eV": {"rev-vdW-DF2": -0.1, "r²SCAN+rVV10": -0.15, "optB88-vdW": -0.09, "RPBE": 0.03}, "in_rev-vdW-DF2": {"copies_by_their_bonds": {"H to 1 Si and 1 Ti": 21, "H to 1 Si": 8, "H to 1 Si and 2 Ti": 1}, "bonds_to_the_slab_Å": {"H–Si": "1.50 to 1.74", "H–Ti": "1.78 to 2.11"}, "to_the_nearest_other_copy_Å": "1.69 to 2.33", "mean_bader_charge_e": -0.59, "work_function_eV": 4.56, "largest_move_of_a_slab_atom_Å": 0.81, "the_last_copy_is_bonded": "H to 1 Si and 1 Ti", "the_last_copy's_wavenumbers_cm-1": "497 1194 1437", "structure_Å": "H 5.99 6.39 0.36; H 8.03 7.03 1.22; H 7.82 4.48 0.32; H 9.58 8.02 0.30; H 6.22 9.04 1.20; H 6.29 4.80 1.82; H 9.58 5.12 0.24; H 4.32 9.72 0.24; H 3.80 6.98 1.59; H 8.25 10.75 0.37; H 4.53 4.47 0.55; H 7.73 2.30 0.54; H -0.52 8.58 0.37; H 10.03 9.81 0.52; H 2.59 5.71 0.05; H 6.08 3.04 0.45; H 2.67 9.22 0.46; H 0.22 6.01 0.33; H 8.25 -0.01 0.37; H -0.36 4.26 1.35; H 11.66 0.19 1.58; H 9.32 1.39 1.97; H 1.21 7.42 0.55; H 2.78 3.32 0.46; H 5.60 0.95 0.50; H 1.00 9.13 1.87; H 0.64 10.69 0.39; H 0.58 2.37 0.32; H 2.41 0.96 0.30; H 10.09 2.75 0.21"}}, {"copies": 32, "per_nm²": 23.6, "mean_of_all_copies_eV": {"rev-vdW-DF2": -0.08, "r²SCAN+rVV10": -0.12, "optB88-vdW": -0.07, "RPBE": 0.05}, "in_rev-vdW-DF2": {"copies_by_their_bonds": {"H to 1 Si and 1 Ti": 19, "H to 1 Si": 10, "H to 1 Si and 2 Ti": 2, "H to 2 Si and 1 Ti": 1}, "bonds_to_the_slab_Å": {"H–Si": "1.50 to 1.90", "H–Ti": "1.78 to 2.14"}, "to_the_nearest_other_copy_Å": "1.72 to 2.43", "mean_bader_charge_e": -0.6, "work_function_eV": 4.64, "largest_move_of_a_slab_atom_Å": 1.63, "the_last_copy_is_bonded": "H to 1 Si and 1 Ti", "the_last_copy's_wavenumbers_cm-1": "633 1130 1597", "structure_Å": "H 3.37 10.07 0.24; H 5.54 0.82 0.48; H 2.45 1.93 1.29; H 0.75 9.35 1.59; H 10.15 9.71 0.56; H 2.59 8.02 -0.05; H 10.01 11.42 1.85; H 11.40 1.42 0.46; H 2.74 3.81 0.32; H 0.63 2.95 0.22; H 6.17 2.89 0.54; H 4.49 4.33 0.55; H 1.03 7.19 0.86; H 5.90 9.63 1.09; H 8.03 0.83 0.06; H 8.27 11.11 0.48; H -0.84 7.60 2.12; H 3.86 7.07 1.69; H 9.04 8.43 0.27; H 8.06 3.02 -0.08; H 6.18 4.67 1.89; H 2.72 5.77 0.10; H 10.90 4.11 1.78; H 0.23 5.48 0.30; H 9.18 2.07 1.73; H 7.74 4.70 0.41; H 6.88 7.62 0.15; H 8.55 6.66 1.35; H 5.82 6.22 0.42; H 9.58 5.06 0.27; H 3.27 0.00 0.23; H 1.51 -0.19 0.31"}}], "denser_layers": "The search stopped at our limit of 24 copies a nm². The last rows may lie past any real saturation.", "unevenness": "In rev-vdW-DF2 these counts lie above patches of a thinner and a denser layer: 10 (0.21 eV a cell). Either the copies gather into islands, or the denser layer rebuilds the face, or the cell or the search missed a lower arrangement.", "whether_the_methods_agree_on_further_copies": {"margin_eV": 0.05, "on_each_member's_sign": {"agree": 5, "disagree": 1, "too_close_to_tell": 2}, "on_each_pair's_order": {"agree": 25, "disagree": 0, "too_close_to_tell": 3}}, "doubts": ["Some of these results are doubtful; see the notes after them."], "notes_on_the_results": {"doubts": ["With 30, 32 in the cell, atoms of the slab move by up to 1.6 Å, which the listed structures don't show. So those energies include a lifting of atoms or a rebuilding of the face, which wasn't searched for itself. They can lie several eV a cell above the lowest, so no further copy's energy is listed between such a row and the next."]}, "run_times": ["a search for a fragment's layers with the learned potential PET-MAD (122 atoms): 3,866 s on 16 vCPUs (AMD EPYC).", "anneals by molecular dynamics, and relaxations with a learned potential, and not DFT, 10 runs (91 to 122 atoms): 69 to 160 s each on one shared H100.", "relaxations with a learned potential, and not DFT, 10 runs (91 to 122 atoms): 1 to 2 s each on one shared H100.", "rev-vdW-DF2 relaxation of a slab in our DFT code, 40 runs (90 to 122 atoms): 38 to 328 s each on 16 vCPUs (AMD EPYC, Intel Xeon).", "rev-vdW-DF2 single point on a slab in our DFT code, with a search for lower electronic states, 12 runs (90 to 122 atoms): 31 to 986 s each on 16 vCPUs (AMD EPYC, Intel Xeon).", "r²SCAN+rVV10 single point on a slab in our DFT code, with a search for lower electronic states, 11 runs (90 to 122 atoms): 117 to 352 s each on 16 vCPUs (AMD EPYC, Intel Xeon).", "optB88-vdW single point on a slab in our DFT code, with a search for lower electronic states, 11 runs (90 to 122 atoms): 33 to 137 s each on 16 vCPUs (AMD EPYC, Intel Xeon).", "RPBE single point on a slab in our DFT code, with a search for lower electronic states, 11 runs (90 to 122 atoms): 36 to 119 s each on 16 vCPUs (AMD EPYC, Intel Xeon).", "rev-vdW-DF2 force constants of an adsorbate by finite differences in our DFT code, 10 runs (91 to 122 atoms): 82 to 264 s each on 16 vCPUs (AMD EPYC, Intel Xeon)."]}